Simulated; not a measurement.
{"formula": "TlV(SeO4)2", "space_group": "C2/m", "property": "band gap", "method": {"name": "HSE06, without phonons or spin–orbit coupling, but for the values that name the coupling", "program": "dft", "known_error": "In our tests on seven magnetic oxides of Ti or V, HSE06's gap was 0.9 to 2.2 eV wider than the measured one."}, "notes": ["Whether the gap is direct is judged in the zone of the magnetic cell, which is twice as large as the crystal's primitive cell and folds its bands.", "Excitations within a partly filled d shell can absorb light far below this gap.", "That is with the moments along c, and is only an estimate, since a magnet's band edges may be other states in the two methods.", "The remaining notes are on the crystal's structure and ground state.", "r²SCAN can choose the wrong magnetic order, or give one to a crystal that really has none."], "values": {"band_gap_eV": 3.14, "gap_type": "indirect, but nearly direct", "least_direct_gap_eV": 3.17, "band_gap_with_spin_orbit_eV": 3.14}, "structure": {"cell": {"a": 8.48, "b": 5.409, "c": 8.219, "beta": 94.91}, "sites": [["Tl", "2a", 0, 0, 0], ["V", "2c", 0, 0, 0.5], ["Se", "4i", 0.3736, 0, 0.6918], ["O", "4i", 0.2376, 0, 0.5374], ["O", "4i", 0.3135, 0, 0.8733], ["O", "8j", 0.0088, 0.2546, 0.326]], "relaxed_in": "r²SCAN", "starting_structure": "a calculated one from the Alexandria database"}, "ground_state": {"method": "r²SCAN", "program": "dft", "energy_above_hull_meV_per_atom": 122, "band_gap_eV": 0.85, "band_gap_with_spin_orbit_eV": 0.85, "magnetic_order": "antiferromagnetic"}, "notes_on_the_results": {"notes": ["Spin–orbit coupling doesn't change the gap in r²SCAN on this structure, and so is taken not to change HSE06's."]}, "run_times": {"this_property": ["HSE06 single point with band energies (24 atoms, 24 k-points, bands at 4 k-points, spin-polarised): 35 s on 16 vCPUs (AMD EPYC)."]}}